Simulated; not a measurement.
{"material": "amorphous B₆₅Al₁₉Si₁₀Mg₆ oxide", "nominal_atomic_percent": {"Al": 7.54, "B": 25.79, "Mg": 2.38, "O": 60.32, "Si": 3.97}, "how_its_cells_were_made": "The learned potential PET-MAD-S 1.6 cooled 6 melts of about 99 atoms (starting temperature 3100 to 3600 K) at 84 to 100 K/ps, with its pressure corrected to DFT's, to 45% of their starting temperature, and then to 300 K in a few ps. VASP, in r²SCAN+rVV10 without spin, then relaxed each glass's atoms and volume at 0 K. Springs kept the hot anions from pairing. So fast a quench leaves more disorder than a real glass has, and the composition may really crystallise or unmix.", "cell": "Number 6 of 6. One cell's values scatter about the glass's.", "atoms_in_the_cell": {"Al": 8, "B": 26, "Mg": 2, "O": 61, "Si": 4}, "structure": {"method": "A learned potential's quench, last relaxed in r²SCAN+rVV10 by our DFT code.", "cubic_cell_side_angstrom": 10.955, "positions_angstrom": {"Al": [[10.63, 10.14, 6.06], [10.77, 3.13, 9.59], [8.87, 5.62, 8.75], [7.6, 5.98, 3.16], [2.59, 6.49, 7.1], [5.44, 7.56, 7.0], [0.81, 5.33, 2.41], [10.14, 2.87, 6.25]], "B": [[6.32, 10.02, 5.87], [3.83, 8.9, 8.81], [6.89, 0.74, 0.11], [7.62, 3.58, 4.84], [3.61, 5.27, 2.57], [7.6, 6.55, 0.29], [5.14, 6.98, 3.31], [9.71, 1.19, 7.72], [0.88, 4.61, 6.17], [1.68, 9.58, 4.16], [10.15, 6.79, 4.36], [5.4, 0.67, 4.04], [5.1, 1.34, 1.61], [3.47, 7.98, 4.9], [1.99, 10.39, 1.77], [10.62, 5.57, 10.82], [5.26, 2.75, 5.5], [10.4, 8.18, 10.46], [10.72, 0.69, 1.95], [9.18, 1.48, 0.44], [10.57, 6.58, 6.85], [1.0, 2.54, 3.13], [6.78, 4.96, 7.57], [2.59, 2.28, 9.35], [3.37, 2.71, 2.75], [3.04, 10.85, 10.44]], "Mg": [[2.58, 3.61, 4.93], [8.19, 7.5, 6.08]], "O": [[4.82, 5.87, 2.55], [10.94, 1.72, 2.84], [0.66, 9.71, 7.42], [10.31, 6.89, 10.88], [8.87, 3.18, 5.19], [10.95, 6.51, 3.34], [2.94, 10.37, 0.78], [7.32, 4.41, 3.84], [4.2, 3.39, 6.2], [8.05, 4.54, 7.7], [0.21, 4.88, 0.84], [9.44, 0.59, 1.46], [0.6, 8.58, 9.82], [6.4, 7.19, 3.63], [2.72, 8.17, 8.33], [5.73, 10.52, 4.75], [10.63, 7.27, 5.59], [9.43, 6.89, 7.64], [7.87, 5.94, 1.46], [4.81, 1.77, 4.65], [5.59, 0.64, 2.69], [2.37, 8.77, 5.07], [6.88, 10.83, 6.83], [2.31, 2.01, 3.33], [2.59, 1.14, 10.13], [9.4, 9.07, 10.65], [7.11, 7.87, 0.26], [3.41, 5.29, 8.02], [0.73, 10.82, 1.48], [3.88, 7.29, 6.08], [0.9, 3.24, 5.96], [2.47, 5.76, 2.14], [10.68, 5.09, 6.68], [1.97, 5.33, 5.81], [8.79, 6.68, 4.33], [7.81, 5.99, 10.02], [5.01, 8.41, 8.44], [9.96, 2.51, 8.06], [7.06, 10.39, 10.81], [3.62, 3.98, 3.25], [4.06, 2.22, 1.72], [9.03, 9.44, 6.44], [1.48, 3.02, 9.22], [6.42, 8.66, 6.05], [5.62, 1.19, 0.39], [10.19, 2.17, 10.85], [0.48, 10.09, 4.54], [0.88, 3.85, 3.37], [6.54, 6.21, 6.97], [8.97, 0.32, 8.41], [10.28, 4.87, 9.62], [6.54, 3.08, 5.63], [4.09, 7.79, 3.74], [3.75, 2.67, 8.71], [7.88, 1.66, 0.04], [2.32, 9.86, 2.98], [10.19, 0.96, 6.43], [0.88, 7.0, 7.6], [7.7, 9.0, 8.73], [5.79, 4.2, 8.11], [3.6, 10.04, 9.49]], "Si": [[1.1, 8.49, 8.31], [7.79, 9.04, 10.38], [8.12, 10.1, 7.63], [4.24, 3.93, 7.83]]}}, "density": {"method": "The volume that VASP's r²SCAN+rVV10 gave after the learned potential's quench.", "known_error": "It was 4% from the measured density (root mean square) in 45 oxide glasses and dense films.", "g_per_cm3": 2.06}, "thermal_conductivity": {"method": "Calculated by the harmonic theory of Allen and Feldman, in r²SCAN+rVV10 without spin, by our plane-wave PAW DFT code. That relaxed the cell's atoms again at its volume, to 0.003 eV/Å, and found its force constants by perturbation theory, at 500 eV and Γ. They were interpolated to 4×4×4 wavevectors, with the long-ranged forces of the Born charges. A mode's diffusivity sums its couplings to the others by the heat flux, and we gave that sum's delta function a Gaussian's standard deviation of 1.8 meV, which is four spacings of the lower half of the modes. The modes have Bose–Einstein statistics, and the structure is frozen at every temperature. Anharmonicity, the long free paths of sound waves, any electrons' heat and a film's interfaces are left out.", "known_error": "It usually reads low, and it failed its check on films. For about 55 bulk oxide glasses at room temperature, it gave a median 0.8 of the measured value, and 0.65 to 1.1 for eight in ten. About a quarter of those were measured as diffusivities, which we multiplied by our own heat capacities. For 19 oxide and nitride films the median was 0.8 too, but that range was 0.5 to 1.6, and it predicted the changes between one laboratory's films no better than assuming none. In–Zn and In–Ga–Zn oxides read 0.45 to 0.75, and no oxide of Hf or Zr could be checked. Other temperatures are nearly unchecked, and the cold values can be much lower still, as Si₃N₄'s was at 100 K.", "cautions": ["Some of these results are doubtful; see the notes after them."], "at_300_k_w_per_m_k": 0.661, "along_x_y_and_z_at_300_k_w_per_m_k": [0.692, 0.65, 0.641], "by_temperature_w_per_m_k": {"100 K": 0.329, "150 K": 0.445, "200 K": 0.534, "250 K": 0.604, "300 K": 0.661, "400 K": 0.748, "500 K": 0.809, "600 K": 0.854}, "notes_on_the_results": {"cautions": ["In this cell, some interpolated modes away from Γ are imaginary, and are left out."]}}, "dielectric_response": {"method": "Perturbation theory in r²SCAN+rVV10 by our DFT code, on a shifted 2×2×2 mesh, with the ions' part from the harmonic modes at Γ. One soft mode can dominate that part in a cell.", "known_error": "These weren't themselves checked against measurements. In 356 oxide cells both constants were a median 2% above those of a method in VASP, whose static constant erred by about 25% against measured oxides. That one was 1.6 to 1.8 times too high for five of nine films with much La or Zr, and only 0.4 to 0.6 of the four highest measured constants, those of Nb₂O₅, SrTa₂O₆, LaLuO₃ and a bismuth borate.", "electronic_dielectric_constant": 2.21, "static_dielectric_constant": 5.57, "mean_born_charges_e": {"Al": 2.74, "B": 2.22, "Mg": 2.0, "O": -1.58, "Si": 3.15}}, "run_times": ["r²SCAN+rVV10 relaxation, perturbation theory with a field and Allen–Feldman sums in our DFT code (101 atoms): 357 s on 16 vCPUs (AMD EPYC)."]}